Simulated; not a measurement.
{"formula": "Be5Te3Se2", "space_group": "I-4m2", "property": "point defect", "of": {"defect": "Se on Te's site", "site": ["Te", "4f", 0, 0.5, 0.6437]}, "method": {"name": "r²SCAN supercell at one k-point, searched from several starting structures in PBEsol, corrected for its size, and set against HSE06's band edges", "program": "VASP 6.6.1, with our DFT code for the band edges and the permittivity, and pydefect 0.10.1 for the correction"}, "notes": ["An electron that might trap itself beside it wasn't sought. Only the nearest neighbours are listed, so longer bonds may be left out. HSE06 often makes so wide a gap too narrow, by a few tenths of an eV or, in the widest, by over 2 eV, so levels may lie further from one edge or both than is given, and one just inside the true gap may be missed. The edges' error also passes into the formation energies of charged states, and of those with a shallow or localised carrier.", "The remaining notes are on the crystal's structure and ground state.", "The gap in r²SCAN is typically 20 to 30% too narrow, by our tests.", "With spin–orbit coupling a gap in r²SCAN is usually too narrow, so it needn't be nearer the real one than the gap without."], "caution": "Some of these results are doubtful; see the notes after them.", "structure": {"cell": {"a": 3.871, "c": 27.197}, "sites": [["Be", "2a", 0, 0, 0], ["Be", "4e", 0, 0, 0.1968], ["Be", "4e", 0, 0, 0.4098], ["Te", "2c", 0, 0.5, 0.25], ["Te", "4f", 0, 0.5, 0.6437], ["Se", "4f", 0, 0.5, 0.0451]], "relaxed_in": "r²SCAN", "starting_structure": "a calculated one, made by putting other elements into a structure from the Materials Project or the Crystallography Open Database and relaxing it with the learned potential PET-OMat"}, "values": {"host_band_gap_eV": 2.66, "stable_charges": [0], "transition_levels": [], "formation_energy_with_fermi_level_at_valence_band_top_eV": {"0": 0.05}, "formation_energy_with_fermi_level_in_mid_gap_eV": 0.05, "growth_for_these_energies": {"favours_the_defect": "most", "chemical_potentials_from_elements_at_0_K_eV": {"Se": -0.95, "Te": 0.0}, "in_equilibrium_with": ["the phases into which the crystal would decompose, in its place", "solid BeSe from the Materials Project", "solid BeTe from the Materials Project"]}}, "ground_state": {"method": "r²SCAN", "program": "our DFT code", "energy_above_hull_meV_per_atom": 34, "magnetic_order": "none"}, "notes_on_the_results": {"notes": ["Charges from +2 to −2 were calculated, in a supercell of 90 atoms whose images lie 11.6 Å apart. There, at one mean-value k-point, away from Γ, VASP relaxed 16 defect structures with PBEsol, and then, with r²SCAN, the best at each charge that the defect held. A relaxation stops, often at its first step in the second functional, once it is predicted to gain under 4 meV more in the first or 8 meV in the second, and that gain is counted. One that runs out of steps may have up to 50 meV left. The size correction (after Kumagai and Oba) uses a static permittivity of 8.0 to 8.2 by axis. Of two sites it is on the one that is lowest at a charge of 0, by 0.02 eV in PBEsol. Its other charges were started only there, and on another site its levels may differ.", "Aligned by the mean electrostatic potential, HSE06's valence-band top lies 0.30 eV below r²SCAN's, and its conduction-band bottom 0.03 eV above r²SCAN's, whose gap is 2.33 eV with the supercell's settings. These values leave out spin–orbit coupling, which narrows the ground state's gap by 0.27 eV. Unless it is said below, a deep level stays put while those edges move, so its depth changes by that edge's shift.", "The defect is neutral at every Fermi level, with no level in the gap.", "At a charge of 0, it has 4 Be at 2.28 Å, where Te had 4 Be at 2.42 Å.", "These energies put the crystal 34 meV per atom above its competing phases of other formulas, so it is taken as level with them, which narrows the chemical potentials' range or fixes them."], "on_the_method": {"known_error": "This sort of defect wasn't checked systematically, but donors' levels deeper than 0.1 eV were 0.4 eV from measured ones on average, and anion vacancies' 0.6 eV; formation energies were 0.5 eV off for Schottky and Frenkel pairs, nearly all in halides, and a like calculation of neutral oxygen vacancies was 0.8 eV off."}}, "run_times": {"this_property": ["Our DFT code, r²SCAN single point (10 atoms, 49 k-points): 9 s on 4 vCPUs (AMD EPYC).", "Our DFT code, HSE06 single point with band energies (10 atoms, 49 k-points, bands at 3 k-points): 67 s on 16 vCPUs (AMD EPYC).", "Our DFT code, r²SCAN single point with band energies (10 atoms, 144 k-points, bands at 4 k-points): 11 s on 4 vCPUs (AMD EPYC).", "Our DFT code, r²SCAN DFPT Γ-point phonons, permittivity and Born charges with their ground state (10 atoms, 81 k-points, further k-points of its own for the field's response): 34 s on 16 vCPUs (AMD EPYC).", "pydefect, finite-size charge corrections, 12 runs: 2 to 3 s each on 4 vCPUs, summing to 32 s.", "Its runs, timed or not, include those on the perfect crystal, and any on an element, but not those behind its hull of competing phases."]}}